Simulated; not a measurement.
{"formula": "Ba2FeOsO6", "space_group": "R-3m", "property": "Mössbauer parameters", "of": {"nucleus": "189Os"}, "method": {"name": "r²SCAN", "program": "dft", "known_error": "These runs use the DFT code's usual PAW data, as the ground state did."}, "notes": ["The parameters are for atoms at rest. Velocities are for the γ ray of 36.2 keV. They are calculated without the U, on the structure and in the magnetic order that r²SCAN+U gave. The coupling is eQVzz, for the ground level's tabulated quadrupole moment Q of +860 mb (Stone, IAEA, INDC(NDS)-0833, 2021). A site's number counts its element's sites in the structure's order.", "The hyperfine field rests on the calculated magnetic order, leaves out its orbital and dipolar parts, which can be as large, and isn't given as a value. It has hardly been tested at this nucleus, and may be several times off.", "The isomer shift is against a source of ¹⁸⁹Ir, from the density at the nucleus by a straight line that is fitted to the measured shifts of 5 sites. So few sites, none of them in an alloy, make the known error itself unsure, and three of them are complex ions, which we calculated in salts of our own choice. We haven't compared this nucleus's calculated couplings with measured ones.", "Spin–orbit coupling is left out, which can move the gradients at and beside Os. In our tests it moved some heavy elements' by next to nothing, and Bi's in Bi₂Se₃ by over half.", "The gradients are those of the magnetic state, whose order, uneven filling of the orbitals or slight distortion can give a site a gradient or an asymmetry that the structure's symmetry forbids.", "The gradient at Os depends on how its open d shell is filled, which spin–orbit coupling, left out here, can change. In our tests on four salts of Fe with nearly degenerate d orbitals, the splittings were mostly 1.6 to 3 times too large.", "The remaining notes are on the crystal's structure and ground state.", "With spin–orbit coupling a gap in r²SCAN+U is usually too narrow, so it needn't be nearer the real one than the gap without.", "The magnetic orders were compared without spin–orbit coupling, which is strong on Os, and can change which is lowest.", "r²SCAN+U can choose the wrong magnetic order, or give one to a crystal that really has none."], "caution": "The crystal's structure or ground state is in some doubt; see the notes after the results.", "values": {"sites": {"Os1": {"isomer_shift_mm_per_s": -0.1, "quadrupole_coupling_mm_per_s": 0.88, "Vzz_1e21_V_per_m2": 1.24, "asymmetry": 0, "Vzz_axis": "along c", "contact_hyperfine_field_T": null}, "Os2": {"isomer_shift_mm_per_s": -0.46, "quadrupole_coupling_mm_per_s": -2.92, "Vzz_1e21_V_per_m2": -4.11, "asymmetry": 0, "Vzz_axis": "along c", "contact_hyperfine_field_T": null}}, "mean_isomer_shift_mm_per_s": -0.28}, "structure": {"cell": {"a": 5.771, "c": 28.448}, "sites": [["Ba", "6c", 0, 0, 0.1286], ["Ba", "6c", 0, 0, 0.2837], ["Fe", "6c", 0, 0, 0.4057], ["Os", "3a", 0, 0, 0], ["Os", "3b", 0, 0, 0.5], ["O", "18h", 0.1535, 0.8465, 0.4572], ["O", "18h", 0.1611, 0.8389, 0.0392]], "relaxed_in": "r²SCAN+U (U = 2.5 eV on Fe)", "starting_structure": "a calculated one from the Alexandria database"}, "ground_state": {"method": "r²SCAN+U", "program": "dft", "energy_above_hull_meV_per_atom": 7, "magnetic_order": "ferrimagnetic"}, "notes_on_the_results": {"notes": ["At Os1 the calculation gives a contact hyperfine field of +144.0 T, counted as positive along the crystal's net spin moment.", "At Os2 the calculation gives a contact hyperfine field of +78.4 T, counted as positive along the crystal's net spin moment.", "By Löwdin's projections in the DFT code, Os1's d orbitals hold 5.69 electrons, and dxy + dx²−y² − (dxz + dyz)/2 − dz² is −0.03, with z along the axis of Vzz; Os2's d orbitals hold 5.78 electrons, and dxy + dx²−y² − (dxz + dyz)/2 − dz² is +0.11, with z along the axis of Vzz. These counts move charge from anions to cations, so they compare only between sites with like neighbours, and to about 0.03 electron. A positive imbalance makes Vzz more positive, but uneven p orbitals, which aren't counted, often outweigh it.", "The remaining notes are on the crystal's structure and ground state.", "The crystal lies 7 meV per atom above another structure of this formula, one from our own calculations in space group Fm-3m.", "The crystal has moments on Os, which has no U, and in our tests on such compounds the gap in r²SCAN+U was typically a third of HSE06's."]}, "run_times": {"this_property": ["r²SCAN single point with electric field gradients (20 atoms, 196 k-points, spin-polarised): 94 s on 4 vCPUs (Intel Xeon).", "r²SCAN single point (20 atoms, 32 k-points, spin-polarised): 16 s on 4 vCPUs (Intel Xeon).", "r²SCAN single point (20 atoms, 196 k-points, spin-polarised): 24 s on 16 vCPUs (Intel Xeon).", "r²SCAN single point (20 atoms, 196 k-points, spin-polarised): 22 s on 16 vCPUs (AMD EPYC).", "Together these used 20 vCPU-minutes."]}}